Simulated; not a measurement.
{"formula": "Ag2SiS3", "space_group": "Cmc2_1", "property": "spin–orbit splittings at the band edges", "method": {"name": "r²SCAN with spin–orbit coupling", "program": "dft", "known_error": "In our tests on 11 semiconductors with no atom heavier than tellurium, r²SCAN's split-off energies were typically 5% under the measured ones (in Carrier and Wei, arXiv:cond-mat/0403409), while its gaps are usually too narrow, and its spin splittings have had only one test against measurement (Sakano et al., arXiv:1205.3005)."}, "notes": ["The bands, and so the gap, were made self-consistent with spin–orbit coupling, with no atom moved.", "Coordinates of k are in the reciprocal axes of the conventional cell.", "The remaining notes are on the crystal's structure and ground state.", "r²SCAN puts Cu's and Ag's filled d levels too high, so such a compound's gap is typically 0.6 to 1.1 eV too narrow, and can close."], "caution": "The crystal's structure or ground state is in some doubt; see the notes after the results.", "values": {"r²SCAN_gap_without_the_coupling_eV": 1.7, "r²SCAN_gap_with_the_coupling_eV": 1.68, "valence_top_at": "near k = (1, 0.11, 0)", "conduction_bottom_at": "Γ", "valence_spin_splitting_meV": 6, "valence_spin_splitting_coefficient_α_eV_Å": 0.05, "conduction_spin_splitting_meV": 0, "conduction_spin_splitting_coefficient_α_eV_Å": "under 0.05"}, "structure": {"cell": {"a": 11.546, "b": 7.055, "c": 6.28}, "sites": [["Ag", "8b", 0.1482, 0.1353, 0], ["Si", "4a", 0, 0.3463, 0.472], ["S", "4a", 0, 0.3707, 0.8288], ["S", "8b", 0.1537, 0.2077, 0.3953]], "relaxed_in": "r²SCAN", "starting_structure": "a calculated one from the Open Quantum Materials Database"}, "ground_state": {"method": "r²SCAN", "program": "dft", "energy_above_hull_meV_per_atom": 12, "magnetic_order": "none"}, "notes_on_the_results": {"notes": ["Without the coupling, neither edge is a threefold level that lies clear of the other bands, so no split-off energy is given.", "Spins at the valence edge: the band's two branches lie 6.4 meV apart. The edge lies 0.099 Å⁻¹ from the zone-boundary point k = (1, 0, 0), where time reversal makes them meet, and 5.5 meV higher than the band there. Near that point they part by 2αk, with a linear coefficient α of 0.05 eV Å across [0 0 1] and next to nothing along it. The spins turn the opposite way to k as k goes round the point, in Dresselhaus's pattern. Their component along any one axis makes up at most 69% of their squared length, with each direction of k weighted by its splitting squared. By the same measure, Rashba's pattern makes up 4%.", "Spins at the conduction edge: the band's two branches lie within 1 meV of each other. Near Γ they have no splitting that is linear in k, or one with a coefficient under 0.05 eV Å.", "The remaining notes are on the crystal's structure and ground state.", "Another structure of this formula, one from the Materials Project in space group P2_1/c, lies 9 meV per atom below the crystal."]}, "run_times": {"this_property": ["r²SCAN+SOC single point with band energies (12 atoms, 36 k-points, with a search for the band edges over many further k-points): 24 s on 16 vCPUs (AMD EPYC)."]}}